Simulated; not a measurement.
{"formula": "SrSiH6", "space_group": "R-3m", "property": "Bader charges", "method": {"name": "r²SCAN, with Bader's analysis of the density", "program": "our DFT code", "known_error": "In our tests on over 100 crystals, our DFT code's and VASP's mean charges of an element differed by 0.01 e in the median, and by about 0.3 e at most, in perchlorates, where our DFT code's match a calculation with all the electrons."}, "notes": ["A Bader charge is not an oxidation state: in a salt it's usually smaller, and in an alloy it also counts how the atoms share the space.", "Our own script averages the atoms' charges, and gives any maximum of the density on a bond between two like atoms of a non-metal or metalloid to those atoms.", "The remaining notes are on the crystal's structure and ground state.", "The gap in r²SCAN is typically 20 to 30% too narrow, by our tests."], "caution": "The crystal's structure or ground state is in some doubt; see the notes after the results.", "values": {"mean_charges_e": {"Sr": 1.55, "Si": 2.82, "H": -0.73}, "mean_basin_volumes_Å3": {"Sr": 17.8, "Si": 4.5, "H": 9.3}}, "structure": {"cell": {"a": 6.592, "c": 6.221}, "sites": [["Sr", "3a", 0, 0, 0], ["Si", "3b", 0, 0, 0.5], ["H", "18h", 0.1117, 0.8883, 0.6526]], "relaxed_in": "r²SCAN", "starting_structure": "a calculated one from the Alexandria database"}, "ground_state": {"method": "r²SCAN", "program": "our DFT code", "energy_above_hull_meV_per_atom": 6, "magnetic_order": "none"}, "notes_on_the_results": {"notes": ["The remaining notes are on the crystal's structure and ground state.", "The crystal lies 6 meV per atom above another structure of this formula, one from our own calculations in space group C2/c."]}, "run_times": {"this_property": ["Our DFT code, r²SCAN single point with Bader charges (8 atoms, 540 k-points): 9 s on 4 vCPUs (Intel Xeon)."]}}